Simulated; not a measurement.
{"formula": "La2Au2Ge3", "space_group": "Cmcm", "property": "electric field gradients and quadrupole couplings", "method": {"name": "r²SCAN", "program": "dft", "known_error": "These runs use's own PAW data, which differ from the ground state's."}, "notes": ["The gradients are for atoms at rest. Vzz is the tensor's principal value of largest size. A coupling is the size of eQVzz/h, for the isotope's tabulated quadrupole moment Q (Stone, IAEA, INDC(NDS)-0833, 2021). A site's number counts its element's sites in the structure's order.", "Spin–orbit coupling is left out, which can move the gradients at and beside Au. In our tests it moved some heavy elements' by next to nothing, and Bi's in Bi₂Se₃ by over half.", "At La1, La2, Ge1 and Ge2, a coarser mesh of k-points may change the gradient by up to a quarter, or by 0.04 × 10²¹ V/m² where it is small."], "caution": "Some of these results are doubtful; see the notes after them.", "structure": {"cell": {"a": 4.586, "b": 19.21, "c": 7.12}, "sites": [["La", "4c", 0, 0.0525, 0.25], ["La", "4c", 0, 0.8423, 0.25], ["Au", "8f", 0, 0.3144, 0.5535], ["Ge", "4c", 0, 0.2228, 0.25], ["Ge", "8f", 0, 0.4417, 0.0728]], "relaxed_in": "r²SCAN", "starting_structure": "a calculated one from the Alexandria database"}, "values": {"sites": {"La1": {"Vzz_1e21_V_per_m2": -2.81, "asymmetry": 0.58, "isotope": "139La", "quadrupole_coupling_size_MHz": 14.0, "highest_NQR_line_MHz": 2.89}, "La2": {"Vzz_1e21_V_per_m2": -3.54, "asymmetry": 0.98, "isotope": "139La", "quadrupole_coupling_size_MHz": 17.6, "highest_NQR_line_MHz": 3.39}, "Au": {"Vzz_1e21_V_per_m2": -9.11, "asymmetry": 0.88, "Vzz_axis": "towards a neighbouring Au", "isotope": "197Au", "quadrupole_coupling_size_MHz": 120, "highest_NQR_line_MHz": 67.5}, "Ge1": {"Vzz_1e21_V_per_m2": -8.39, "asymmetry": 0.45, "isotope": "73Ge", "quadrupole_coupling_size_MHz": 39.8, "highest_NQR_line_MHz": 6.52}, "Ge2": {"Vzz_1e21_V_per_m2": -9.61, "asymmetry": 0.3, "isotope": "73Ge", "quadrupole_coupling_size_MHz": 45.5, "highest_NQR_line_MHz": 7.53}}}, "ground_state": {"method": "r²SCAN", "program": "dft", "energy_above_hull_meV_per_atom": 55, "magnetic_order": "none"}, "notes_on_the_results": {"notes": ["By Löwdin's projections in the DFT code, Au's d orbitals hold 9.61 electrons, and dxy + dx²−y² − (dxz + dyz)/2 − dz² is +0.01, with z along the axis of Vzz. These counts move charge from anions to cations, so they compare only between sites with like neighbours, and to about 0.03 electron. A positive imbalance makes Vzz more positive, but uneven p orbitals, which aren't counted, often outweigh it.", "The gradient at Au is less sure than the known error says. Those of linear gold(I) were 11 to 38% too small, and those of square-planar gold(III) up to 1.9 mm/s off, most of all where the measured one is near zero.", "Where the asymmetry is near 1, Vzz's sign and axis say little."]}, "run_times": {"this_property": ["r²SCAN single point with electric field gradients (14 atoms, 756 k-points): 4.4 min on 4 vCPUs (Intel Xeon).", "r²SCAN single point with electric field gradients on a coarser k-mesh as a check (14 atoms, 360 k-points): 3.4 min on 4 vCPUs (Intel Xeon).", "r²SCAN single point (14 atoms, 360 k-points): 32 s on 16 vCPUs (Intel Xeon).", "Together these used 40 vCPU-minutes."]}}